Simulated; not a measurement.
{"formula": "Ge2Se3", "space_group": "R-3m", "property": "one free layer's structure and bands, and the energy to peel it off the crystal", "method": {"name": "r²SCAN+rVV10", "program": "dft", "known_error": "In our tests its exfoliation energies lay within the wide scatter of measurements for three crystals and 35% under the one measurement for a fourth, and of gapless layers only graphene has been compared, whose work function it put 0.3 eV too low."}, "notes": ["The layer's values leave out spin–orbit coupling.", "The shortest contact between the crystal's layers is Se–Se.", "The layer was relaxed with about 14 Å of vacuum between its images, keeping its symmetry, and wasn't tested for distortions or unstable vibrations. Its cell is converged to about 0.3% by its stress, with any steps made between relaxations in fixed cells.", "The space group and the ground state are the bulk crystal's, as are the sizes of the errors in the later notes, though their warnings about the method hold for the layer too."], "caution": "Some of these results are doubtful; see the notes after them.", "structure": {"free_layer": {"layer_group_in_its_standard_setting": "p-3m1", "cell": {"a": 3.708, "b": 3.708, "gamma": 120.0}, "columns": ["element", "x", "y", "height_Å"], "atoms": [["Ge", 0.6667, 0.3333, -1.718], ["Ge", 0.3333, 0.6667, 1.718], ["Se", 0.3333, 0.6667, -3.124], ["Se", 0.0, 0.0, 0.0], ["Se", 0.6667, 0.3333, 3.124]], "relaxed_in": "r²SCAN+rVV10"}, "bulk_crystal": {"cell": {"a": 3.715, "c": 27.766}, "sites": [["Ge", "6c", 0, 0, 0.3951], ["Se", "3a", 0, 0, 0], ["Se", "6c", 0, 0, 0.2208]], "relaxed_in": "r²SCAN+rVV10", "starting_structure": "a calculated one from the Alexandria database"}}, "values": {"exfoliation_energy_meV_per_Å2": 20.7, "exfoliation_energy_meV_per_atom": 50, "exfoliation_energy_from_a_better_stacking_meV_per_Å2": 22.9, "layer_band_gap_eV": 0.0, "layer_states_at_fermi_level_per_eV_per_atom": 0.45, "layer_work_function_eV": 5.15, "layer_magnetic_order": "none", "layer_thickness_between_outermost_nuclei_Å": 6.25, "layer_strain_when_freed_percent": -0.2, "layer_spacing_in_the_crystal_Å": 9.26, "shortest_contact_between_layers_Å": 3.69}, "ground_state": {"method": "r²SCAN+rVV10", "program": "dft", "energy_above_hull_meV_per_atom": 75, "magnetic_order": "none"}, "notes_on_the_results": {"notes": ["By an estimate from runs of rigid layers, the crystal would gain 2.2 meV/Å² by sliding its layers to another stacking."]}, "run_times": {"this_property": ["r²SCAN+rVV10 single point, 6 runs (5 atoms): from 7 s (225 k-points, cell with vacuum) to 33 s (1,800 k-points) on 4 vCPUs (AMD EPYC), summing to 1.9 min.", "r²SCAN+rVV10 single point (5 atoms, 1,800 k-points): 18 s on 16 vCPUs (AMD EPYC).", "r²SCAN+rVV10 relaxation in a fixed cell, 3 runs (5 atoms, 225 k-points, cell with vacuum, 4 steps): 6 s each on 16 vCPUs (AMD EPYC), summing to 18 s.", "r²SCAN+rVV10 single point with band energies (5 atoms, 225 k-points, bands at 115 k-points, cell with vacuum): 10 s on 16 vCPUs (AMD EPYC).", "Together these used 20 vCPU-minutes."]}}